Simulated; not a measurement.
{"title": "On bare monoclinic ZrO₂(-111), one Zr atom takes 2 acac", "sort": "removal by an acid", "process": "A model of a step in thermal atomic layer etching. Materials and reagents are varied systematically, so this pair needn't be a known or workable etch.", "surface": "bare monoclinic ZrO₂(-111). The reacting atom is one of the top Zr atoms, chosen for its low coordination. It starts with 6 O as neighbours.", "notation": "Each energy is that of its equation's right side less the left, so it's negative where energy is released. What isn't in square brackets is a gas. acac is acetylacetonate.", "series": [{"series": "On oxides, a metal atom takes 2 acac", "what_changes": "the surface", "here": "bare monoclinic ZrO₂(-111)"}, {"series": "On bare monoclinic ZrO₂(-111), one Zr atom takes 2 of an anionic ligand", "what_changes": "the ligand", "here": "acac"}, {"series": "On bare monoclinic ZrO₂(-111), one Zr atom takes one acac after another", "what_changes": "their number", "here": 2}], "method": {"slab": "The slab was cut from the bulk crystal, with 3 trilayers, of which the lowest is held. Its back is bare and relaxed. For this record DFT relaxed all but the 36 held atoms of the slab's 108 (Zr₃₆O₇₂), in a periodic cell of 11.97 by 12.18 Å at 114° (1.33 nm²) that is 27.5 Å high.", "dft": "Plane-wave PAW DFT in our DFT code, with a cutoff of 570 eV (around which the plane waves fade out), the Γ point alone, Gaussian smearing of 0.02 eV and a dipole correction. Each gas is one molecule in a box, at the same cutoff. Structures were converged on r²SCAN+rVV10's own forces, to 0.03 eV/Å unless a doubt says otherwise, by our optimiser, in which a learned potential only chooses the next point. Each energy is then a single point with a search for lower electronic states, magnetic ones included. The values in HSE06-D3(BJ), rev-vdW-DF2, RPBE and ωB97M-V are such single points on r²SCAN+rVV10's structures, and not those methods' own minima or saddles. RPBE has no dispersion term, so can put a state that dispersion binds, as it does a large adsorbed molecule, far too high.", "search": "Each changed surface was searched with the potential PET-MAD-S 1.6, learned from r²SCAN without spin, with D3(BJ) added, in 432 to 816 relaxations from random starts, short hot dynamics, ligands placed anew, hops of anions and hops of protons. Only forms in which every ligand is whole and bonded to the reacting atom, and no other metal atom has moved by over 1.6 Å, were counted. Those counts include a deeper search, from new starts and with more moves of anions, for the surface with 1 acac on its Zr atom and 1 H on its O atoms and the surface with 2 acac on its Zr atom and 2 H on its O atoms. Molecules' shapes and spins were searched with the learned potential OrbMol-v2. DFT relaxed the lowest one or few of each, and its own lowest is given. A lower form may exist."}, "known_errors": ["This sort missed our check against whether acetylacetone etches oxide powders continuously, a little or not at all, which tests only an order. Over 9 cases, the energy of an atom's whole removal from one flat face in r²SCAN+rVV10 put 7 of 20 like pairs (35%) in the measured order, where the mark was 75% and chance gives 50%. So these energies alone don't tell which oxides an acid etches. No other acid was tested. Split afterwards, 4 of 6 pairs of one valence were right, but only 3 of the other 14. The likely reason is that these energies lack the entropy of the gas that is used up, and so favour a metal that takes more ligands.", "A search with twice the effort and another seed led DFT to a form of one of the changed surfaces over 0.1 eV lower in 11 of 46 repeated cases (by up to 1.33 eV). Those repeats were made without any deeper search. On halides, slabs with 1.5 to 2.1 times the atoms changed 12 cases' energies by 0.076 eV on average (2.1% of their mean size), and by at most 0.22. VASP, on the same structures and where it found the same total moments, changed 26 cases' energies by 0.035 eV on average (1.3% of their mean size), and by at most 0.18. A finer k-mesh changed 24 cases' energies by 0.007 eV on average (0.2% of their mean size), and by at most 0.08.", "With two or more ligands on the atom, one search alone can miss a far lower form. ", "Molecules and crystals passed our check of the changes between like cases, against measured or tabulated enthalpies, which include the vibrations that these energies lack. r²SCAN+rVV10's mean errors, with their shares of the enthalpies' mean size, were 0.17 eV (5%) for 19 sublimations of halides, 0.10 eV (9%) for 13 gaseous dimers and adducts, 0.31 eV (33%) for 9 gas reactions that each exchange two to four F for Cl (half of it from InF₃ alone) and 0.33 eV (35%) for 4 reactions that form gaseous acetylacetonates. In the first two groups its values mostly lie above the enthalpies. On r²SCAN+rVV10's structures the four shares were 4, 8, 50 and 52% in HSE06-D3(BJ); 11, 10, 39 and 46% in rev-vdW-DF2; 43, 42, 41 and 53% in RPBE; 4, 5, 35 and 24% in ωB97M-V.", "Energies are electronic ones, extrapolated to no smearing, with no zero-point, thermal or entropy terms and no spin–orbit coupling. They hold for this slab and coverage, and the slab's size wasn't varied for this case.", "These are differences between minima. No barrier was calculated, nor any decomposition of the ligands, and each gas is the one written molecule, though some would condense or form larger ones."], "doubts": ["Some of these results are doubtful; see the notes after them."], "values": [{"quantity": "energy to take up the last ligand from its acid", "definition": "[the surface with 1 acac on its Zr atom and 1 H on its O atoms] + Hacac → [the surface with 2 acac on its Zr atom and 2 H on its O atoms]", "eV": {"r²SCAN+rVV10": -2.16, "HSE06-D3(BJ)": -2.27, "rev-vdW-DF2": -1.82, "RPBE": -0.18, "ωB97M-V": -2.33}, "agreement": "The 4 methods with dispersion agree on the sign, and span 0.51 eV, or 24% of r²SCAN+rVV10's value. RPBE, without dispersion, has the same sign as r²SCAN+rVV10."}], "notes": ["In the search for the surface with 2 acac on its Zr atom and 2 H on its O atoms, the learned potential met a form 0.37 eV below its own lowest, in which a ligand was no longer bonded to the reacting atom, and which DFT didn't calculate. That form was passed over, so the state may be metastable.", "With 2 acac, 1 of the surface's own O has changed site. That state's energy includes this, on which the methods can differ much."], "states": {"about": "All of these are r²SCAN+rVV10's, unless a key names another method. An atom's number is its place in the cell, and a bonded neighbour is any atom within about 1.3 times the sum of the covalent radii. A slab's gap and edges are those of the whole thin slab at its k-points, surface states and underside included, so they aren't the material's own. The dipole is the whole cell's, and is positive where its positive end is on top. Numbers differ from state to state. Positions are those of the reacting atom, its ligands and their bonded neighbours, or of the atoms around a vacancy, with the vacuum along +z.", "each": [{"state": "the starting surface", "formula": "Zr₃₆O₇₂", "bonded_neighbours_Å": {"Zr99": "O106 1.98, O75 2.00, O96 2.13, O78 2.26, O105 2.27, O102 2.28"}, "bonds_that_tie_it_to_the_surface_Å": {"Zr99": [1.98, 2.0, 2.13, 2.26, 2.27, 2.28]}, "bader_charges_e": {"Zr99": 2.65}, "gap_eV": {"r²SCAN+rVV10": 4.17, "HSE06-D3(BJ)": 5.26}, "band_edges_from_the_vacuum_eV": {"r²SCAN+rVV10": {"highest_filled": -6.88, "lowest_empty": -2.71}, "HSE06-D3(BJ)": {"highest_filled": -7.57, "lowest_empty": -2.31}}, "dipole_e_Å": 0.0}, {"state": "the surface with 1 acac on its Zr atom and 1 H on its O atoms", "formula": "Zr₃₆C₅H₈O₇₄", "other_starts_relaxed_by_dft_lie_higher_by_eV": [0.12, 0.14, 0.46], "bonded_neighbours_Å": {"Zr99": "O75 2.15, O96 2.16, O78 2.18, O109 2.19, O106 2.20, O105 2.21, O102 2.23", "H123": "O106 0.96"}, "bonds_that_tie_it_to_the_surface_Å": {"Zr99": [2.15, 2.16, 2.18, 2.2, 2.21, 2.23]}, "ligands'_bonds_to_metal_atoms_Å": ["acac: O109–Zr99 2.19, O115–Zr89 2.19, O115–Zr99 2.82"], "rise_from_its_starting_place_Å": 0.15, "bader_charges_e": {"Zr99": 2.74, "O109": -1.27, "O115": -1.29, "sum over the ligands": -0.73}, "gap_eV": {"r²SCAN+rVV10": 3.55, "HSE06-D3(BJ)": 4.39}, "dipole_e_Å": 0.66}, {"state": "the surface with 2 acac on its Zr atom and 2 H on its O atoms", "formula": "Zr₃₆C₁₀H₁₆O₇₆", "other_starts_relaxed_by_dft_lie_higher_by_eV": [0.2, 0.37, 1.38, 1.54], "bonded_neighbours_Å": {"Zr99": "O96 2.06, O75 2.11, O78 2.12, O115 2.15, O102 2.23, O105 2.25, O129 2.36", "H137": "O108 0.99", "H138": "O106 0.96"}, "bonds_that_tie_it_to_the_surface_Å": {"Zr99": [2.06, 2.11, 2.12, 2.23, 2.25]}, "ligands'_bonds_to_metal_atoms_Å": ["acac: O109–Zr89 2.14, O115–Zr99 2.15", "acac: O123–Zr88 2.16, O129–Zr82 2.23, O129–Zr99 2.36"], "rise_from_its_starting_place_Å": 0.06, "bader_charges_e": {"Zr99": 2.72, "O109": -1.27, "O115": -1.27, "O123": -1.27, "O129": -1.3, "sum over the ligands": -1.43}, "gap_eV": {"r²SCAN+rVV10": 3.23, "HSE06-D3(BJ)": 4.08}, "band_edges_from_the_vacuum_eV": {"r²SCAN+rVV10": {"highest_filled": -5.66, "lowest_empty": -2.43}, "HSE06-D3(BJ)": {"highest_filled": -6.15, "lowest_empty": -2.07}}, "dipole_e_Å": 0.9}, {"state": "Hacac", "formula": "C₅H₈O₂", "bonded_neighbours_Å": {"H1": "O8 1.03"}, "bader_charges_e": {"H1": 0.65, "O8": -1.2}}]}, "notes_on_the_results": {"doubts": ["In the surface with 2 acac on its Zr atom and 2 H on its O atoms the ligands come within 2.8 Å of their periodic images, so its energy is that of a crowded layer."]}, "run_times": ["r²SCAN+rVV10 relaxation in our DFT code, with the learned potential PET-MAD choosing the steps, 12 runs (108 to 138 atoms): 32 to 124 s each on 16 vCPUs (AMD EPYC, Intel Xeon).", "r²SCAN+rVV10 single point in our DFT code, with a search for lower electronic states, 12 runs (108 to 138 atoms): 66 to 421 s each on 16 vCPUs (AMD EPYC, Intel Xeon).", "search for low forms with the learned potential PET-MAD and D3(BJ), 4 runs (111 to 138 atoms): 1,705 to 3,249 s each on 16 vCPUs (AMD EPYC, Intel Xeon).", "search for low forms with the learned potential PET-MAD and D3(BJ), 3 runs (108 to 138 atoms): 1,792 to 5,319 s each on 32 vCPUs (AMD EPYC, Intel Xeon).", "rev-vdW-DF2 single point in our DFT code, with a search for lower electronic states, 3 runs (108 to 138 atoms): 32 to 79 s each on 16 vCPUs (AMD EPYC, Intel Xeon).", "RPBE single point in our DFT code, with a search for lower electronic states, 3 runs (108 to 138 atoms): 24 to 61 s each on 16 vCPUs (AMD EPYC, Intel Xeon).", "HSE06-D3(BJ) single point in our DFT code, with a search for lower electronic states, 2 runs (108 to 123 atoms): 20 s each on one H200.", "ωB97M-V single point in our DFT code, with a search for lower electronic states (108 atoms): 36 s on one H200.", "ωB97M-V single point in our DFT code, with a search for lower electronic states (123 atoms): 44 s on one H100.", "HSE06-D3(BJ) single point in our DFT code, with a search for lower electronic states (138 atoms): 886 s on 16 vCPUs (Intel Xeon).", "ωB97M-V single point in our DFT code, with a search for lower electronic states (138 atoms): 3,650 s on 16 vCPUs (Intel Xeon).", "search for a molecule's low forms with the learned potential OrbMol-v2 (15 atoms): 105 s on 8 vCPUs (AMD EPYC).", "r²SCAN+rVV10 relaxation of a molecule in our DFT code, with the learned potential OrbMol-v2 choosing the steps (15 atoms): 28 s on 16 vCPUs (AMD EPYC).", "r²SCAN+rVV10 single point of a molecule in our DFT code, with a search for lower electronic states (15 atoms): 48 s on 8 vCPUs (AMD EPYC).", "rev-vdW-DF2 single point of a molecule in our DFT code, with a search for lower electronic states (15 atoms): 30 s on 8 vCPUs (AMD EPYC).", "RPBE single point of a molecule in our DFT code, with a search for lower electronic states (15 atoms): 18 s on 8 vCPUs (AMD EPYC).", "HSE06-D3(BJ) single point of a molecule in our DFT code, with a search for lower electronic states (15 atoms): 13 s on one H200.", "ωB97M-V single point of a molecule in our DFT code, with a search for lower electronic states (15 atoms): 21 s on one H200."]}